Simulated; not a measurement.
{"formula": "Mg2Pb", "space_group": "Fm-3m", "property": "sound speeds, the Debye temperature, and rough estimates of the thermal conductivity", "method": {"name": "Christoffel's equation for sound, starting from the crystal as relaxed in r²SCAN+D4", "program": "dft", "run_in": "r²SCAN+D4", "by_quantity": ["Debye temperature, longitudinal speed of sound, transverse speed of sound: r²SCAN+D4, from the elastic constants"], "in_general": "The elastic constants, from strained cells in the ground state's own method, give the speeds and the Debye temperature. Cahill's model gives the conductivity of a glass, and Slack's formula a rough one for the crystal, with no scattering calculated and the anharmonicity guessed from Poisson's ratio. In our test on 51 measured crystals, with r²SCAN's elastic constants, Slack's was typically off by a factor of 2.6, either way. The ground state's own program gives the stresses. Our own scripts fit the elastic constants to them, and apply the published formulas."}, "structure": {"cell": {"a": 6.806}, "sites": [["Mg", "8c", 0.25, 0.25, 0.25], ["Pb", "4a", 0, 0, 0]], "relaxed_in": "r²SCAN+D4", "starting_structure": "a measured one from the Crystallography Open Database"}, "values": {"longitudinal_sound_speed_of_a_polycrystal_in_km/s": 4.04, "shear_sound_speed_of_a_polycrystal_in_km/s": 2.5, "Debye_mean_of_the_sound_speeds_in_km/s": 2.75, "highest_sound_speed_in_any_direction_in_km/s": 4.15, "lowest_sound_speed_in_any_direction_in_km/s": 2.31, "acoustic_impedance_of_a_polycrystal_in_MRayl": 21.8, "Debye_temperature_from_the_elastic_constants_in_K": 275, "least_lattice_thermal_conductivity_at_300_K_by_Cahill's_model_in_W/(m_K)": 0.54, "lattice_thermal_conductivity_at_300_K_by_Slack's_formula_in_W/(m_K)": 17.9}, "notes_on_the_results": {"notes": ["Sound, from the elastic constants by the DFT code's r²SCAN+D4: in a polycrystal 4.04 km/s lengthwise and 2.50 in shear, from a bulk modulus of 43.3 GPa, a shear modulus of 33.6 GPa and a density of 5.39 g/cm³. Its acoustic impedance is 21.8 MRayl.", "The three waves' speeds in km/s are 3.89, 2.63 and 2.63 along a. Over all directions they range from 2.31 to 4.15.", "Debye temperature: 275 K, from a mean speed of 2.75 km/s, which is over the single crystal's directions and weights the slowest waves most.", "Cahill's model gives 0.54 W/(m K) at 300 K for the conductivity that its lattice would have as a glass, which is roughly the least that it could have.", "Slack's formula gives 18 W/(m K) at 300 K, for 3 atoms in the primitive cell and a Grüneisen parameter of 1.25, which is only guessed from Poisson's ratio, 0.19. No scattering of phonons was calculated.", "A scan of these strained cells with the program dftd4 found no sharp step in D4."]}, "run_times": {"this_calculation": ["r²SCAN+D4 relaxation in a fixed cell for the elastic constants, 2 runs (3 atoms, 15×15×15 k-mesh): 11 s (2 steps) and 37 s (3 steps) on 16 vCPUs (Intel Xeon).", "r²SCAN+D4 relaxation in a fixed cell for the elastic constants (3 atoms, 15×15×15 k-mesh, 1 step): 5 s on 4 vCPUs (AMD EPYC).", "dftd4, D4 dispersion coefficients under strain (3 atoms): 1 s on 4 vCPUs (AMD EPYC).", "Together these used 13 vCPU-minutes."]}}